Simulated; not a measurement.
{"formula": "Sr4SnO6", "space_group": "R-3c", "property": "dielectric response", "method": {"name": "r²SCAN perturbation theory, at 0 K", "program": "dft", "known_error": "In our tests against measurements, in r²SCAN, electronic permittivities of main-group and closed-shell compounds were typically 4% too high (65 crystals), and static ones under 20 were 4% off (85, mostly measured at room temperature)."}, "notes": ["The indices and the reflectance, at normal incidence, hold well below the gap and above the vibrations, and the polarisability is by Clausius and Mossotti's relation. A single permittivity is a mean over directions, and the single index and the reflectance follow from the mean electronic permittivity. The principal indices are listed lowest first, and the birefringence is their spread.", "Tensors have x along a and y in the plane of a and b, and a Born tensor is that of the atom at its site's listed position, with a row for each direction of the field. An element's sites are numbered in the structure's order.", "The listed frequencies are harmonic, at Γ and transverse, with each degenerate set given once. Stability away from Γ wasn't calculated.", "The values leave out spin–orbit coupling.", "The remaining notes are on the crystal's structure and ground state.", "The gap in r²SCAN is typically 20 to 30% too narrow, by our tests."], "structure": {"cell": {"a": 9.895, "c": 12.044}, "sites": [["Sr", "6a", 0, 0, 0.25], ["Sr", "18e", 0.3597, 0, 0.25], ["Sn", "6b", 0, 0, 0], ["O", "36f", 0.0275, 0.1851, 0.3987]], "relaxed_in": "r²SCAN", "starting_structure": "a calculated one from the Alexandria database"}, "values": {"static_permittivity": 15.1, "electronic_permittivity": 3.63, "ionic_permittivity": 11.5, "refractive_index": 1.9, "principal_refractive_indices": [1.892, 1.892, 1.929], "birefringence": 0.037, "reflectance_below_the_gap": 0.097, "electronic_polarisability_Å3_per_formula_unit": 19.0, "static_permittivity_tensor": [[15.8, 0, 0], [0, 15.8, 0], [0, 0, 13.9]], "electronic_permittivity_tensor": [[3.58, 0, 0], [0, 3.58, 0], [0, 0, 3.72]], "born_charges_e": [{"site": "Sr1", "mean": 2.39, "tensor": [[1.94, 0, 0], [0, 1.94, 0], [0, 0, 3.28]]}, {"site": "Sr2", "mean": 2.46, "tensor": [[2.4, 0, 0], [0, 2.63, 0.29], [0, 0.23, 2.35]]}, {"site": "Sn", "mean": 3.75, "tensor": [[3.64, -0.01, 0], [0.01, 3.64, 0], [0, 0, 3.95]]}, {"site": "O", "mean": -2.25, "tensor": [[-2.01, 0.2, -0.15], [0.17, -2.36, 0.26], [-0.1, 0.17, -2.38]]}], "infrared_active_frequencies_cm-1": [97, 110, 111, 126, 145, 166, 182, 208, 266, 279, 300, 326, 353, 381, 453, 464, 491], "permittivity_that_each_adds": [1.46, 0.53, 0.06, 0.32, 0.0, 2.44, 1.82, 0.02, 1.14, 0.89, 0.0, 1.26, 1.07, 0.18, 0.01, 0.1, 0.21], "other_optical_frequencies_cm-1": [73, 107, 110, 113, 136, 148, 162, 174, 176, 192, 210, 229, 245, 263, 273, 350, 378, 380, 419, 432, 445, 479, 513, 559, 569], "highest_polar_longitudinal_frequency_cm-1": 561}, "ground_state": {"method": "r²SCAN", "program": "dft", "energy_above_hull_meV_per_atom": 25, "magnetic_order": "none"}, "notes_on_the_results": {"notes": ["Of the 11.5 that the ions add to the mean permittivity, 2.44 comes from the vibration at 166 cm⁻¹ (kinetic energy 65% Sr, 18% Sn and 17% O), 1.82 from that at 182 cm⁻¹ (65% Sr, 24% O and 11% Sn) and 1.46 from that at 97 cm⁻¹ (76% Sr and 18% Sn). The polar vibrations' mean frequency, weighted by what each adds and taken over inverse squares, is 166 cm⁻¹.", "The lowest optical vibration's kinetic energy is 86% Sr and 14% O, and the highest one's 100% O.", "The structure's symmetry forbids piezoelectricity."]}, "run_times": {"this_property": ["r²SCAN DFPT Γ-point phonons, permittivity and Born charges with their ground state (22 atoms, 32 k-points, further k-points of its own for the field's response): 44 s on 16 vCPUs (AMD EPYC)."]}}